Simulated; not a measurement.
{"formula": "NH4AgMoSe4", "space_group": "P1", "property": "effective masses", "method": {"name": "r²SCAN+rVV10 without spin–orbit coupling or phonons, as the bare bands' conductivity masses, averaged over each edge's carriers at 300 K", "program": "The DFT code and BoltzTraP2 26.3.1", "known_error": "In our tests against HSE06 with spin–orbit coupling, r²SCAN's mean masses were 8% off for the electrons of 12 semiconductors and 13% off for the holes of nine, which were mostly too light."}, "notes": ["A carrier's mass is the harmonic mean over directions.", "The distance to the next band is the least at one k-point, among the states within 0.1 eV of the edge.", "Coordinates of k are in the reciprocal axes of the conventional cell.", "The remaining notes are on the crystal's structure and ground state.", "r²SCAN+rVV10 puts Cu's and Ag's filled d levels too high, so such a compound's gap is typically 0.6 to 1.1 eV too narrow, and can close."], "values": {"electron_mass_mₑ": 2.2, "electron_masses_by_direction_mₑ": {"at 5° from [1−10]": 1.8, "at 6° from the normal to the ab plane": 2.3, "at 6° from [110]": 2.7}, "electron_density_of_states_mass_mₑ": 2.7, "effective_density_of_conduction_states_at_300_K_per_cm3": 1.1e+20, "conduction_bottom_at": "zone-boundary point k = (0, 0.5, 0.5)", "distance_to_the_next_conduction_band_eV": 0.06, "hole_mass_mₑ": 1.1, "hole_masses_by_direction_mₑ": {"at 8° from [110]": 0.52, "at 3° from [1−10]": 2.1, "at 6° from the normal to the ab plane": 3.1}, "hole_density_of_states_mass_mₑ": 1.5, "effective_density_of_valence_states_at_300_K_per_cm3": 4.8e+19, "valence_top_at": "zone-boundary point k = (0.5, 0.5, 0.5)", "distance_to_the_next_valence_band_eV": 0.24}, "structure": {"cell": {"a": 5.89, "b": 6.455, "c": 6.544, "alpha": 76.78, "beta": 63.09, "gamma": 63.06}, "sites": [["Ag", "1a", 0, 0, 0], ["Mo", "1a", 0.4996, 0.9991, 0.0013], ["N", "1a", 0.7535, 0.5023, 0.4976], ["H", "1a", 0.6268, 0.4133, 0.5708], ["H", "1a", 0.6568, 0.6599, 0.5752], ["H", "1a", 0.7959, 0.533, 0.3243], ["H", "1a", 0.9361, 0.404, 0.5176], ["Se", "1a", 0.1677, 0.9087, 0.3296], ["Se", "1a", 0.4112, 0.0886, 0.6672], ["Se", "1a", 0.5058, 0.3296, 0.0822], ["Se", "1a", 0.9186, 0.6669, 0.9203]], "relaxed_in": "r²SCAN+rVV10", "starting_structure": "a calculated one from the Open Quantum Materials Database"}, "ground_state": {"method": "r²SCAN+rVV10", "program": "dft", "energy_above_hull_meV_per_atom": 43, "magnetic_order": "none"}, "run_times": {"this_property": ["r²SCAN+rVV10 single point with band energies, 5 runs (11 atoms, 150 k-points): from 10 s (bands at 320 k-points) to 16 s (bands at 172 k-points) on 16 vCPUs, summing to 63 s.", "BoltzTraP2, band interpolation and Boltzmann transport (11 atoms, 4 bands, 694 irreducible k-points): 12 s on 4 vCPUs (AMD EPYC).", "Together these used 18 vCPU-minutes."]}}